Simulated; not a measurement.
{"formula": "K2Mn3(SO4)3(OH)2·2H2O", "space_group": "Cmc2_1", "property": "magnetic ground state among collinear orders", "method": {"name": "r²SCAN+U (U = 1.7 eV on Mn)", "program": "dft", "known_error": "On oxides and halides with a U in our tests, it told rightly whether a magnet has a net moment or is an antiferromagnet in 158 of 184, missed measured ordered moments by 0.3 μB on average, and gave an order to 10 of 11 that really have none. Its competing phases and elements may have used any of our builds. Put on one zero, their energies agreed within 0.13 meV per atom in nine of ten, but about one magnetic run in fifty ended in another state."}, "notes": ["The moments are spins alone, and a site's is that within a sphere whose radius is about 0.4 of its atom's shortest bond.", "A label such as Mn1 counts that element's sites, in the structure's order.", "In our tests on oxides of divalent Mn or Ni, the gap in r²SCAN with a U was mostly too narrow, by up to 1.8 eV."], "caution": "Some of these results are doubtful; see the notes after them.", "values": {"magnetic_order": "ferrimagnetic", "kind_of_order_is_decided_in_this_method": false, "net_moment_μB_per_formula_unit": 5.0, "magnetisation_T": 0.17, "site_moments_μB": {"Mn1": -4.26, "Mn2": 4.24}, "list_of_orders": [{"order": "the ground state's order (spins opposed in none of the Mn2–Mn2 pairs at 3.21 Å, all of the Mn1–Mn2 pairs at 3.76 Å, all at 5.76 Å, none of the Mn1–Mn1 pairs at 5.81 Å and none of the Mn2–Mn2 pairs at 6.99 Å)", "energy_meV_per_magnetic_atom": -12.4}, {"order": "spins opposed in none of the Mn2–Mn2 pairs at 3.21 Å, all of the Mn1–Mn2 pairs at 3.76 Å, all at 5.76 Å, none of the Mn1–Mn1 pairs at 5.81 Å and all of the Mn2–Mn2 pairs at 6.99 Å", "energy_meV_per_magnetic_atom": -12.4}, {"order": "spins opposed in none of the Mn2–Mn2 pairs at 3.21 Å, all of the Mn1–Mn2 pairs at 3.76 Å, none at 5.76 Å, all of the Mn1–Mn1 pairs at 5.81 Å and half of the Mn2–Mn2 pairs at 6.99 Å", "energy_meV_per_magnetic_atom": -11.8}, {"order": "spins opposed in all of the Mn2–Mn2 pairs at 3.21 Å, half of the Mn1–Mn2 pairs at 3.76 Å, half at 5.76 Å, all of the Mn1–Mn1 pairs at 5.81 Å and all of the Mn2–Mn2 pairs at 6.99 Å", "energy_meV_per_magnetic_atom": -7.9}, {"order": "parallel spins", "energy_meV_per_magnetic_atom": 0}]}, "structure": {"cell": {"a": 18.069, "b": 7.731, "c": 9.936}, "sites": [["K", "8b", 0.1924, 0.0452, 0], ["Mn", "4a", 0, 0.1949, 0.2662], ["Mn", "8b", 0.0888, 0.4643, 0.5504], ["H", "4a", 0, 0.1956, 0.5185], ["H", "4a", 0, 0.4748, 0.7653], ["H", "8b", 0.091, 0.1708, 0.7104], ["H", "8b", 0.17, 0.2538, 0.7166], ["S", "4a", 0, 0.1839, 0.9391], ["S", "8b", 0.1786, 0.3002, 0.276], ["O", "4a", 0, 0.0651, 0.056], ["O", "4a", 0, 0.0835, 0.8109], ["O", "4a", 0, 0.3023, 0.4672], ["O", "4a", 0, 0.4528, 0.1861], ["O", "8b", 0.0672, 0.2928, 0.9404], ["O", "8b", 0.1217, 0.1609, 0.2683], ["O", "8b", 0.1281, 0.2289, 0.6558], ["O", "8b", 0.1605, 0.4224, 0.385], ["O", "8b", 0.1818, 0.3922, 0.1446], ["O", "8b", 0.2508, 0.2199, 0.3051]], "relaxed_in": "r²SCAN+U (U = 1.7 eV on Mn)", "starting_structure": "a calculated one from the Materials Project"}, "ground_state": {"method": "r²SCAN+U", "program": "dft", "energy_above_hull_meV_per_atom": 0}, "notes_on_the_results": {"notes": ["By their coarse meshes of k-points, the list's energies can be several meV off.", "The magnetic order is undecided, since the lowest states are too close to rank with confidence. One of them has opposed spins and no net moment, and the values are for another. Spins are parallel out to 3.21 Å, and opposed in all of the Mn1–Mn2 pairs at 3.76 Å and in all at 3.86 Å.", "This is the lowest state found from 22 collinear starts. The list's distances and energies, per Mn, are from rougher runs with fewer k-points, on the structure relaxed from parallel spins. With the full k-points, and relaxed only where that promised a gain, this state lies 12.4 meV per Mn below parallel spins. Relaxing this order promised next to no gain, so its structure is the one to which the parallel start relaxed. The gap depends on the order: in r²SCAN+U and on the same k-points, another state, with opposed spins and no net moment, has a gap that is 0.05 eV wider. The list leaves out further states, from −10.1 up."]}}